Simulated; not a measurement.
{"material": "amorphous Ge₂₄Se₆₀S₁₆", "nominal_atomic_percent": {"Ge": 24.0, "S": 16.0, "Se": 60.0}, "how_its_cells_were_made": "A learned potential (a NEP) cooled 6 melts of about 100 atoms (starting temperature 1200 K) at 0.7 K/ps, under 0.3 GPa, and another, PET-MAD, annealed them. VASP, in r²SCAN+rVV10 without spin, then relaxed each glass's atoms and volume at 0 K. The melts were cooled under a load, which was chosen to bring six trial glasses near their measured densities. So fast a quench leaves more disorder than a real glass has, and the composition may really crystallise or unmix.", "cells": 6, "density": {"method": "The volume that VASP's r²SCAN+rVV10 gave after the learned potential's quench.", "known_error": "It was about 4% under the measured density in 32 chalcogenide glasses and films.", "g_per_cm3": 3.8}, "thermal_conductivity": {"method": "Calculated by the harmonic theory of Allen and Feldman, in r²SCAN+rVV10 without spin, by our plane-wave PAW DFT code. That relaxed each cell's atoms again at its volume, to 0.003 eV/Å, and found its force constants by perturbation theory, at 300 eV and Γ. They were interpolated to 4×4×4 wavevectors, with the long-ranged forces of the Born charges. A mode's diffusivity sums its couplings to the others by the heat flux, and we gave that sum's delta function a Gaussian's standard deviation of 0.43 to 0.45 meV, which is four spacings of the lower half of the modes. The modes have Bose–Einstein statistics, and the structure is frozen at every temperature. Anharmonicity, the long free paths of sound waves, any electrons' heat and a film's interfaces are left out.", "known_error": "It usually reads low, and it failed its check on changes. For about 35 chalcogenide glasses and films at room temperature, it gave a median of about 0.75 of the measured value, and 0.6 to 1.15 for eight in ten. Most bulk selenides read about 0.7, as did Ge₂Sb₂Te₅, the best-measured film, while one laboratory's films and two Te-rich glasses mostly read high. It followed the changes among bulk Ge–Ga–Se glasses, but among like tellurides it did worse than assuming none. Other temperatures are unchecked, and many such glasses soften or crystallise below 600 K.", "numerical_tests": "In tests on about ten chalcogenide cells, another k-point moved the value at 300 K by up to 4%, and the recommended 500 eV by about 1% at most. Leaving out the Born charges' forces lowered it by 2 to 6%. VASP's force constants, with our own sum, gave 7% more in one cell. Twice the atoms moved GeSe₂'s by −1 ± 3%.", "cautions": ["Some of these results are doubtful; see the notes after them."], "at_300_k_w_per_m_k": 0.132, "its_standard_error_over_the_cells": 0.007, "by_cell_at_300_k_w_per_m_k": {"1": 0.134, "2": 0.114, "3": 0.161, "4": 0.134, "5": 0.129, "6": 0.119}, "thermal_diffusivity_at_300_k_mm2_per_s": 0.105, "by_temperature_w_per_m_k": {"100 K": 0.118, "150 K": 0.126, "200 K": 0.129, "250 K": 0.131, "300 K": 0.132, "400 K": 0.133, "500 K": 0.134, "600 K": 0.134}, "notes_on_the_results": {"cautions": ["In cell 6, some interpolated modes away from Γ are imaginary, and are left out."]}}, "minimum_thermal_conductivity": {"method": "Cahill and Pohl's formula, for comparison, with the speeds of sound from Voigt's averages of VASP's r²SCAN+rVV10 elastic constants. For those a learned potential proposed how the ions follow a strain.", "known_error": "It reads high. For about 35 chalcogenides, the value at 300 K was a median 1.3 times the measured one, and 1.1 to 2.1 for eight in ten. Such cells' Young's moduli average about 14% under the measured ones, so the speeds are probably a little low.", "longitudinal_and_transverse_speeds_km_per_s": [2.12, 1.17], "at_300_k_w_per_m_k": 0.25, "at_high_temperature_w_per_m_k": 0.25}, "thermodynamics": {"method": "Our harmonic sums over the same r²SCAN+rVV10 modes of our DFT code, at constant volume.", "known_error": "They weren't checked against measurements. They leave out anharmonicity, expansion, the glass transition and the configurational entropy.", "heat_capacity_j_per_g_k": {"100 K": 0.226, "150 K": 0.278, "200 K": 0.306, "250 K": 0.322, "300 K": 0.331, "400 K": 0.342, "500 K": 0.347, "600 K": 0.35}, "vibrational_entropy_at_300_k_j_per_k_and_mole_of_atoms": 38.6, "zero_point_energy_mev_per_atom": 31.2}, "vibrations": {"method": "Our sums over the same harmonic r²SCAN+rVV10 modes and Allen–Feldman diffusivities of our DFT code, with the cells pooled. A participation ratio is 1 where all atoms share a mode's energy equally.", "known_error": "They weren't checked against measurements. In four cells of various glasses, VASP's wavenumbers agreed within about 5 cm⁻¹ (root mean square). So small a cell describes the lowest band poorly, and overstates a localised mode's participation ratio.", "columns": ["per cent of the modes", "their mean diffusivity in mm²/s", "per cent of the conductivity at 300 K", "their mean participation ratio at Γ", "per cent of the infrared intensity at Γ, by the Born charges of every cell"], "by_wavenumber_per_cm": {"0 to 50": [15.2, 0.285, 44.4, 0.41, 0.4], "50 to 100": [22.7, 0.153, 35.2, 0.41, 2.5], "100 to 150": [16.4, 0.077, 12.5, 0.32, 4.8], "150 to 200": [6.1, 0.018, 1.1, 0.11, 2.4], "200 to 250": [10.0, 0.011, 1.0, 0.09, 12.9], "250 to 300": [15.7, 0.028, 3.9, 0.13, 32.5], "300 to 350": [5.2, 0.016, 0.7, 0.08, 13.7], "350 to 400": [7.4, 0.018, 1.1, 0.05, 27.4], "400 to 450": [1.3, 0.008, 0.1, 0.05, 3.3], "450 to 500": [0.1, 0.0, 0.0, 0.02, 0.0]}}, "dielectric_response": {"method": "Perturbation theory in r²SCAN+rVV10 by our DFT code, on one shifted k-point, with the ions' part from the harmonic modes at Γ. One soft mode can dominate that part in a cell, so these are medians over every cell.", "known_error": "These weren't checked against measurements, and defect levels in a quenched cell's gap can inflate them. In 99 chalcogenide cells the electronic constant was a median 6% above that of a method in VASP, and the static one 9%.", "electronic_dielectric_constant": 5.67, "static_dielectric_constant": 7.38, "mean_born_charges_e": {"Ge": 2.38, "S": -1.25, "Se": -0.62}}, "run_times": ["r²SCAN+rVV10 relaxation, perturbation theory with a field and Allen–Feldman sums in our DFT code, 6 runs (100 atoms): 874 to 1,047 s each on 16 vCPUs (AMD EPYC)."]}